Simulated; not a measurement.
{"formula": "LaCe2O4Br", "space_group": "P2/m", "property": "band gap", "method": {"name": "HSE06, without phonons or spin–orbit coupling", "program": "dft", "known_error": "We have no test on such magnets, and in our tests on 44 magnetic insulators of 3d metals HSE06 missed the measured gap by 0.7 eV on average."}, "notes": ["The least direct gap is taken within one spin.", "Coordinates of k are in the reciprocal axes of the conventional cell.", "The remaining notes are on the crystal's structure and ground state.", "An order of f orbitals can distort a crystal far more here than it really does.", "r²SCAN+U can choose the wrong magnetic order, or give one to a crystal that really has none."], "caution": "The crystal's structure or ground state is in some doubt; see the notes after the results.", "values": {"band_gap_eV": 1.9, "gap_type": "indirect", "valence_top_at": "zone-boundary point k = (0.5, 0.5, 0)", "conduction_bottom_at": "Γ", "least_direct_gap_eV": 2.04, "least_direct_gap_at": "Γ", "sizes_of_the_largest_moments_within_atomic_spheres_μB": {"Ce": 0.92}}, "structure": {"cell": {"a": 4.08, "b": 4.077, "c": 9.445, "beta": 92.36}, "sites": [["La", "1a", 0, 0, 0], ["Ce", "2n", 0.4697, 0.5, 0.7348], ["O", "2m", 0.4866, 0, 0.8423], ["O", "2n", 0.0126, 0.5, 0.1585], ["Br", "1c", 0, 0, 0.5]], "relaxed_in": "r²SCAN+U (U = 1 eV on Ce)", "starting_structure": "a calculated one from the Alexandria database"}, "ground_state": {"method": "r²SCAN+U", "program": "dft", "energy_above_hull_meV_per_atom": 48, "band_gap_eV": 0.67, "magnetic_order": "ferromagnetic", "kind_of_order_is_decided_in_this_method": false}, "notes_on_the_results": {"notes": ["Both edges belong to the majority spin.", "HSE06 was started in more than one way, since it can stay in whichever state of an open shell it begins with.", "The run that is given began from a filling of the orbitals that a search in PBEsol+U had found, with a U on the d or f orbitals in its semilocal first stage alone.", "It ends 1.2 meV per atom below the state that HSE06 reaches from r²SCAN+U's moments alone, on the same structure.", "The remaining notes are on the crystal's structure and ground state.", "The crystal's relaxation began in space group P4/mmm with 8 atoms in the primitive cell, and didn't keep that symmetry.", "The magnetic order is undecided, since the lowest states are too close to rank with confidence.", "The gap depends on the order: in r²SCAN+U and on the same k-points, another state, with opposed spins and no net moment, has a gap that is 0.06 eV wider."]}, "run_times": {"this_property": ["HSE06 single point with band energies, 2 runs (8 atoms, 50 k-points, bands at 8 k-points, spin-polarised): 3.8 to 9.7 min each on 16 vCPUs (Intel Xeon).", "PBEsol+U single point, 2 runs (8 atoms, 18 k-points, spin-polarised): 23 to 45 s each on 4 vCPUs (Intel Xeon).", "PBEsol+U single point (8 atoms, 18 k-points, spin-polarised): 11 s on 16 vCPUs (Intel Xeon).", "PBEsol+U search for the lowest filling of the orbitals (8 atoms, 18 k-points, spin-polarised, light settings): 23 s on 4 vCPUs (Intel Xeon).", "Together these used 3.7 vCPU-hours."]}}